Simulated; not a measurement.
{"formula": "Ba3Sb2O8", "space_group": "R-3m", "property": "phonon spectrum", "method": {"name": "harmonic phonons by finite displacements in r²SCAN", "program": "Our DFT code for the forces and phonopy 4.13 for the interpolation, with our own scripts for the force constants and sums", "known_error": "In our tests of r²SCAN, 11 of 136 crystals with a measured structure had an imaginary mode, and in 7 crystals whose lowest mode was at 20i to 73i cm⁻¹, VASP's lay within 9 cm⁻¹ of it."}, "notes": ["The force constants are from frozen waves at 4 distinct wavevectors, on a superlattice that is at least 12 Å across.", "The LO–TO splitting is from Born charges and ε∞ found by perturbation theory in our DFT code with r²SCAN.", "The optical frequencies at Γ are without the shift of the longitudinal modes.", "The zone's boundary is listed only where a wave doubles the cell.", "The dispersion's lines are in the reciprocal axes of the conventional cell, and run from Γ up to the wave that doubles the primitive cell. A point with * is interpolated, which is least sure for the lowest branches, and can make a real mode imaginary. At ζ = 0 the longitudinal modes have their shift for that direction.", "A negative frequency is an imaginary one.", "Wavevectors q are in the reciprocal axes of the conventional cell.", "The values leave out spin–orbit coupling.", "The remaining notes are on the crystal's structure and ground state.", "The gap in r²SCAN is typically 20 to 30% too narrow, by our tests."], "caution": "Some of these results are doubtful; see the notes after them.", "structure": {"cell": {"a": 6.07, "c": 21.451}, "sites": [["Ba", "3a", 0, 0, 0], ["Ba", "6c", 0, 0, 0.2004], ["Sb", "6c", 0, 0, 0.4059], ["O", "6c", 0, 0, 0.3186], ["O", "18h", 0.1646, 0.8354, 0.1017]], "relaxed_in": "r²SCAN", "starting_structure": "a calculated one, made by putting other elements into a structure from the Materials Project or the Crystallography Open Database and relaxing it with the learned potential PET-OMat"}, "values": {"has_imaginary_modes": true, "most_imaginary_frequency_cm-1": -54, "most_imaginary_at": "q = (0, 0, 3/2)", "highest_frequency_cm-1": 813, "optical_frequencies_at_gamma_cm-1": [-46, -30, -30, 63, 69, 69, 85, 85, 91, 99, 99, 122, 137, 137, 146, 146, 158, 160, 239, 239, 248, 248, 265, 287, 287, 292, 292, 387, 716, 716, 717, 717, 736, 743, 763, 773], "highest_longitudinal_frequency_at_gamma_cm-1": 813, "frequencies_at_zone_boundary_cm-1": {"q = (0, 0, 3/2)": [-54, -54, -49, 37, 37, 49, 49, 65, 92, 92, 96, 96, 102, 108, 119, 119, 129, 141, 143, 143, 158, 246, 246, 256, 256, 287, 287, 288, 288, 376, 378, 714, 714, 719, 719, 754, 756, 761, 813], "q = (0, 1/2, 1)": [3, 36, 48, 53, 56, 57, 65, 86, 93, 99, 102, 109, 113, 121, 128, 144, 145, 146, 147, 149, 171, 228, 253, 259, 259, 273, 285, 296, 317, 327, 364, 717, 718, 729, 734, 753, 756, 773, 776], "q = (1/2, 0, 1/2)": [13, 43, 51, 57, 61, 62, 70, 81, 85, 90, 99, 100, 110, 122, 137, 146, 147, 147, 154, 160, 163, 219, 231, 247, 269, 282, 297, 305, 306, 342, 350, 716, 719, 731, 734, 744, 756, 764, 783]}, "dispersion_cm-1": {"(ζ, 0, 0)": {"ζ = 0": [-46, -30, 0, 0, 0, 23, 63, 69, 85, 85, 91, 99, 99, 122, 132, 137, 137, 145, 158, 160, 164, 239, 239, 248, 265, 286, 287, 292, 292, 309, 387, 716, 716, 717, 736, 743, 763, 771, 773], "ζ = 3/4*": [-36, 21, 42, 44, 52, 70, 72, 76, 82, 95, 97, 97, 108, 110, 125, 125, 131, 145, 149, 152, 161, 235, 244, 252, 260, 285, 290, 293, 297, 352, 370, 715, 719, 722, 731, 751, 754, 761, 796], "ζ = 1*": [-49, -49, -48, 29, 29, 55, 55, 64, 81, 90, 90, 98, 98, 103, 123, 123, 133, 144, 144, 146, 165, 245, 245, 254, 254, 287, 287, 289, 289, 370, 382, 715, 715, 719, 719, 749, 759, 761, 813], "ζ = 3/2": [3, 36, 48, 53, 56, 57, 65, 86, 93, 99, 102, 109, 113, 121, 128, 144, 145, 146, 147, 149, 171, 228, 253, 259, 259, 273, 285, 296, 317, 327, 364, 717, 718, 729, 734, 753, 756, 773, 776]}, "(ζ, ζ, 0)": {"ζ = 0": [-46, -30, 0, 0, 0, 23, 63, 69, 85, 85, 91, 99, 99, 122, 132, 137, 137, 145, 158, 160, 164, 239, 239, 248, 265, 286, 287, 292, 292, 309, 387, 716, 716, 717, 736, 743, 763, 771, 773], "ζ = 1/3*": [24, 31, 48, 64, 67, 74, 82, 86, 87, 96, 96, 102, 113, 121, 129, 130, 143, 144, 156, 162, 176, 230, 237, 246, 269, 283, 286, 299, 312, 342, 350, 717, 717, 733, 734, 751, 758, 769, 774], "ζ = 1/2": [3, 36, 48, 53, 56, 57, 65, 86, 93, 99, 102, 109, 113, 121, 128, 144, 145, 146, 147, 149, 171, 228, 253, 259, 259, 273, 285, 296, 317, 327, 364, 717, 718, 729, 734, 753, 756, 773, 776]}, "(0, 0, ζ)": {"ζ = 0": [-46, -30, -30, 0, 0, 0, 63, 69, 69, 85, 85, 91, 99, 99, 126, 137, 137, 145, 145, 158, 180, 239, 239, 248, 248, 287, 287, 292, 292, 361, 387, 716, 716, 717, 717, 743, 757, 763, 813], "ζ = 3/4*": [-48, -43, -43, 23, 23, 59, 59, 62, 64, 89, 89, 98, 98, 99, 127, 127, 131, 144, 144, 151, 170, 243, 243, 252, 252, 287, 287, 290, 290, 366, 384, 715, 715, 718, 718, 747, 759, 761, 813], "ζ = 3/2": [-54, -54, -49, 37, 37, 49, 49, 65, 92, 92, 96, 96, 102, 108, 119, 119, 129, 141, 143, 143, 158, 246, 246, 256, 256, 287, 287, 288, 288, 376, 378, 714, 714, 719, 719, 754, 756, 761, 813]}}, "density_of_states": {"bin_width_cm-1": 50, "percent_of_modes": [7, 19, 19, 7, 6, 12, 5, 3, 0, 0, 0, 0, 0, 0, 12, 9, 0], "percent_imaginary": 1.9}, "mean_frequency_cm-1": null, "zero_point_energy_meV_per_atom": null, "vibrational_entropy_J_per_K_mol_atoms": null, "isochoric_heat_capacity_J_per_K_mol_atoms": null}, "ground_state": {"method": "r²SCAN", "program": "our DFT code", "energy_above_hull_meV_per_atom": 60, "magnetic_order": "none"}, "notes_on_the_results": {"notes": ["There are imaginary modes at 2 of the 4 wavevectors that were calculated. The lowest calculated mode is 54i cm⁻¹ at q = (0, 0, 3/2). It has 60% of its kinetic energy on O and 37% on Ba, and moves the atoms mostly perpendicular to c. O moves furthest. So the crystal would distort at 0 K, unless zero-point motion prevents it. Heat can make such a structure stable, which harmonic phonons can't show.", "The sums over the modes don't count as values, since they need every mode to be real. With every imaginary mode, which is 1.9% of all, taken as a real one of the same size, the sums over the zone give a mean frequency of 278 cm⁻¹, a zero-point energy of 51.8 meV per atom, and at 298 K an entropy of 31.1 and a heat capacity of 20.5 J/(K·mol of atoms). The lowest gap in the spectrum runs from 180 to 219 cm⁻¹."]}, "run_times": {"this_property": ["Our DFT code, r²SCAN single point, 13 runs (13 atoms, 4×4×4 k-mesh): 8 to 20 s each on 4 vCPUs (AMD EPYC), summing to 3.6 min.", "Our DFT code, r²SCAN single point, 32 runs (26 atoms, 32 k-points): 9 to 14 s each on 16 vCPUs (AMD EPYC), summing to 6.5 min.", "Our DFT code, r²SCAN DFPT permittivity and Born charges with their ground state (13 atoms, 50 k-points, further k-points of its own for the field's response): 29 s on 4 vCPUs (Intel Xeon 6975P-C).", "phonopy, phonon spectrum and thermal properties from given force constants (13 atoms): 3 s on 4 vCPUs (AMD EPYC).", "phonopy, phonon density of states from given force constants (13 atoms): 2 s on 4 vCPUs (AMD EPYC).", "phonopy, phonon dispersion from given force constants (13 atoms): 1 s on 4 vCPUs (AMD EPYC).", "Together these used 2.0 vCPU-hours."]}}